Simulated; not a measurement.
{"formula": "SbTeSe3", "space_group": "P2_1/m", "property": "relaxed structure and formation energy", "method": {"name": "r²SCAN+rVV10", "program": "dft", "known_error": "On crystals of molecules or chains in our tests, it missed measured formation enthalpies by 0.07 eV per atom and volumes by 3% on average. Its competing phases and elements may have used one too. Put on one zero, their energies agreed within 0.13 meV per atom in nine of ten, but about one magnetic run in fifty ended in another state."}, "notes": ["A learned potential took the relaxation's first steps, and DFT finished it. No distortion of lower symmetry was looked for, except any that an order of spins or orbitals brings, so the crystal may be unstable against one.", "The values with spin–orbit coupling rest on a further run, with no atom moved. All the others leave it out.", "The hull is built from a list of measured and predicted phases of these elements, in the same method. Most of those were relaxed by a learned potential and then loosely by DFT, which in a few left the potential's cell as it was.", "The states at the Fermi level are averaged over about 0.1 eV.", "A label such as Se1 counts that element's sites, in the structure's order.", "The formation energy is relative to rhombohedral Sb, trigonal Te and trigonal Se.", "Our list of phases has no other structure of this formula, so none was compared."], "caution": "Some of these results are doubtful; see the notes after them.", "values": {"formation_energy_eV_per_atom": -0.037, "energy_above_hull_meV_per_atom": 116, "cohesive_energy_eV_per_atom": 2.72, "band_gap_eV": 0.0, "states_at_fermi_level_per_eV_per_atom": 0.08, "unenhanced_sommerfeld_coefficient_mJ_per_K2_per_mol_of_atoms": 0.19, "density_g_per_cm3": 5.09, "volume_Å3_per_atom": 31.75, "magnetic_order": "none", "formation_energy_with_spin_orbit_eV_per_atom": -0.031, "band_gap_with_spin_orbit_eV": 0.0, "states_at_fermi_level_with_spin_orbit_per_eV_per_atom": 0.08, "dimensions_of_bonding": 1, "is_polar": false, "nearest_neighbours_Å": {"Sb–Se": 2.56, "Te–Se": 2.6}, "neighbours": {"Sb": "5 Se (1 at 2.56, 2 at 2.90 and 2 at 2.98 Å)", "Te": "3 Se at 2.60 Å [distorted TeSe₃ trigonal pyramid]", "Se1": "1 Te at 2.60 Å and 2 Sb at 2.98 Å", "Se2": "3 Sb (1 at 2.56 and 2 at 2.90 Å)", "Se3": "2 Te at 2.60 Å (118° apart)"}, "shortest_distances_of_other_pairs_Å": {"Sb–Sb": 3.98}, "lowest_mixture_of_other_formulas": [{"formula": "SbSe2", "space_group": "C2/m", "share_of_atoms": 0.6, "formation_energy_eV_per_atom": -0.242, "structure_is_by_analogy": true}, {"formula": "Te2Se", "space_group": "C2", "share_of_atoms": 0.2, "formation_energy_eV_per_atom": -0.019, "structure_is_from": "our own calculations"}, {"formula": "TeSe2", "space_group": "C2", "share_of_atoms": 0.2, "formation_energy_eV_per_atom": -0.014, "structure_is_from": "the Materials Project"}], "energy_above_that_mixture_meV_per_atom": 116}, "structure": {"cell": {"a": 5.43, "b": 4.465, "c": 13.124, "beta": 86.29}, "sites": [["Sb", "2e", -0.0084, 0.25, 0.1256], ["Te", "2e", 0.0737, 0.25, 0.6335], ["Se", "2e", 0.3298, 0.25, 0.7942], ["Se", "2e", 0.7371, 0.25, 0.9677], ["Se", "2e", 0.7355, 0.25, 0.4365]], "relaxed_in": "r²SCAN+rVV10", "before_relaxation": {"source": "a calculated one from the Alexandria database", "space_group": "P2_1/m", "cell": {"a": 6.087, "b": 4.497, "c": 14.051, "beta": 99.23}, "sites": [["Sb", "2e", 0.0524, 0.25, 0.1183], ["Te", "2e", 0.0264, 0.25, 0.6331], ["Se", "2e", 0.2101, 0.25, 0.8154], ["Se", "2e", 0.7382, 0.25, 0.9712], ["Se", "2e", 0.7846, 0.25, 0.4065]]}}, "notes_on_the_results": {"notes": ["The crystal's relaxation moved far from the starting structure.", "Through its 5 Se, Sb shares edges with 4 Sb, and corners with 2 Te. Through its 3 Se, Te shares corners with 2 Sb and 2 Te (Te–Se–Te 118°).", "The strongest bonds, judged by their lengths, form chains, and the shortest contact between those is Te–Se at 3.27 Å.", "No moments survive from a start with parallel spins."]}, "run_times": {"relaxation_and_ground_state": ["The learned potential PET-MAD, first guess at the structure, which DFT may not use (10 atoms): 15 s on 4 vCPUs (AMD EPYC).", "r²SCAN+rVV10 single point, 2 runs (10 atoms): 13 s (100 k-points, light settings) and 21 s (32 k-points, spin-polarised) on 4 vCPUs (AMD EPYC).", "r²SCAN+rVV10 single point (10 atoms, 100 k-points, spin-polarised, light settings): 11 s on 16 vCPUs (AMD EPYC).", "r²SCAN+rVV10 relaxation, 3 runs (10 atoms): from 32 s (120 k-points, 12 steps) to 40 s (100 k-points, 15 steps) on 16 vCPUs (AMD EPYC), summing to 1.8 min.", "r²SCAN+rVV10 single point with band energies (10 atoms, 144 k-points, bands at 226 k-points): 28 s on 16 vCPUs (AMD EPYC).", "r²SCAN+rVV10 single point with density of states (10 atoms, 72 k-points, 576-point k-mesh for the density of states): 12 s on 16 vCPUs (AMD EPYC).", "r²SCAN+rVV10+SOC single point with density of states (10 atoms, 72 k-points, 576-point k-mesh for the density of states): 54 s on 16 vCPUs (AMD EPYC).", "Together these used 60 vCPU-minutes."]}}